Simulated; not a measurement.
{"formula": "La2Co3ZnGe4", "space_group": "P-4m2", "property": "electric field gradients and quadrupole couplings", "method": {"name": "r²SCAN", "program": "dft", "known_error": "In our tests on 74 crystals, none a known magnet or with a U, 83 quadrupole couplings lay typically 10% from the measured ones, but small ones can be far off, and in four salts with nearly degenerate d orbitals Fe's Mössbauer splittings were mostly 1.6 to 3 times too large."}, "notes": ["The gradients are for atoms at rest. Vzz is the tensor's principal value of largest size. A coupling is the size of eQVzz/h, for the isotope's tabulated quadrupole moment Q (Stone, IAEA, INDC(NDS)-0833, 2021). A site's number counts its element's sites in the structure's order.", "The gradients are those of the magnetic state, whose order, uneven filling of the orbitals or slight distortion can give a site a gradient or an asymmetry that the structure's symmetry forbids. Where it makes a site's atoms differ, the largest is given. An NQR line leaves out the hyperfine field of that order, which would split it.", "The remaining notes are on the crystal's structure and ground state.", "r²SCAN puts the magnetic metals Cr, Fe and Co too low in energy beside many of their compounds, so one that has been made can seem unstable, most of all where that element is among its competing phases.", "r²SCAN can give a metal moments that are too large, or that the real one lacks, and can choose the wrong order."], "caution": "Some of these results are doubtful; see the notes after them.", "values": {"sites": {"La": {"Vzz_1e21_V_per_m2": 5.25, "asymmetry": 0.68, "isotope": "139La", "quadrupole_coupling_size_MHz": 26.2, "highest_NQR_line_MHz": 5.34}, "Co1": {"Vzz_1e21_V_per_m2": -2.96, "asymmetry": 0.0, "Vzz_axis": "along c", "isotope": "59Co", "quadrupole_coupling_size_MHz": 30.1, "highest_NQR_line_MHz": 6.44}, "Co2": {"Vzz_1e21_V_per_m2": -1.86, "asymmetry": 0.03, "Vzz_axis": "along c (towards a neighbouring Ge)", "isotope": "59Co", "quadrupole_coupling_size_MHz": 18.9, "highest_NQR_line_MHz": 4.05}, "Zn": {"Vzz_1e21_V_per_m2": -1.37, "asymmetry": 0.0, "isotope": "67Zn", "quadrupole_coupling_size_MHz": 4.03, "highest_NQR_line_MHz": 1.21}, "Ge1": {"Vzz_1e21_V_per_m2": -7.67, "asymmetry": 0.0, "isotope": "73Ge", "quadrupole_coupling_size_MHz": 36.4, "highest_NQR_line_MHz": 6.06}, "Ge2": {"Vzz_1e21_V_per_m2": -7.39, "asymmetry": 0.0, "isotope": "73Ge", "quadrupole_coupling_size_MHz": 35.0, "highest_NQR_line_MHz": 5.84}, "Ge3": {"Vzz_1e21_V_per_m2": 2.35, "asymmetry": 0.43, "isotope": "73Ge", "quadrupole_coupling_size_MHz": 11.1, "highest_NQR_line_MHz": 1.82}}}, "structure": {"cell": {"a": 4.214, "c": 9.966}, "sites": [["La", "2g", 0, 0.5, 0.258], ["Co", "1a", 0, 0, 0], ["Co", "2g", 0, 0.5, 0.6147], ["Zn", "1b", 0.5, 0.5, 0], ["Ge", "1c", 0.5, 0.5, 0.5], ["Ge", "1d", 0, 0, 0.5], ["Ge", "2g", 0, 0.5, 0.8532]], "relaxed_in": "r²SCAN", "starting_structure": "a calculated one from the Alexandria database"}, "ground_state": {"method": "r²SCAN", "program": "dft", "energy_above_hull_meV_per_atom": 49, "magnetic_order": "antiferromagnetic"}, "notes_on_the_results": {"notes": ["By Löwdin's projections, Co1's d orbitals hold 7.71 electrons, and dxy + dx²−y² − (dxz + dyz)/2 − dz² is −0.01, with z along the axis of Vzz; Co2's d orbitals hold 8.01 electrons, and dxy + dx²−y² − (dxz + dyz)/2 − dz² is −0.07, with z along the axis of Vzz. These counts move charge from anions to cations, so they compare only between sites with like neighbours, and to about 0.03 electron. A positive imbalance makes Vzz more positive, but uneven p orbitals, which aren't counted, often outweigh it.", "At La, Zn, Ge1, Ge2 and Ge3, a coarser mesh of k-points may change the gradient by up to a quarter, or by 0.04 × 10²¹ V/m² where it is small."]}, "run_times": {"this_property": ["r²SCAN single point with electric field gradients, with its SCF unconverged, 2 runs (20 atoms, 512 k-points, spin-polarised): 12 to 26 min each on 16 vCPUs (AMD EPYC).", "r²SCAN single point with electric field gradients (20 atoms, 512 k-points, spin-polarised): 6.9 min on 32 vCPUs (AMD EPYC).", "r²SCAN single point with electric field gradients (20 atoms, 243 k-points, spin-polarised): 10 min on 16 vCPUs (AMD EPYC).", "r²SCAN single point (20 atoms, 243 k-points, spin-polarised): 6.5 min on 16 vCPUs (AMD EPYC).", "Together these used 18 vCPU-hours."]}}